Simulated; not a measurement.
{"formula": "La2In3Bi3", "space_group": "Pmmm", "property": "relaxed structure and formation energy", "method": {"name": "r²SCAN+rVV10", "program": "dft"}, "notes": ["A learned potential took the relaxation's first steps, and DFT finished it. No distortion of lower symmetry was looked for, except any that an order of spins or orbitals brings, so the crystal may be unstable against one.", "The hull is built from a list of measured and predicted phases of these elements, in the same method. Most of those were relaxed by a learned potential and then loosely by DFT, which in a few left the potential's cell as it was.", "Without spin–orbit coupling, which lowers free atoms of Tl, Pb, Bi and Po, the cohesive energy is too high.", "The states at the Fermi level are averaged over about 0.1 eV.", "A label such as In1 counts that element's sites, in the structure's order.", "The formation energy is relative to double hcp La, fcc In and rhombohedral Bi.", "Our list of phases has no other structure of this formula, so none was compared."], "structure": {"cell": {"a": 4.865, "b": 4.966, "c": 9.564}, "sites": [["La", "2q", 0, 0, 0.2538], ["In", "1e", 0, 0.5, 0], ["In", "2t", 0.5, 0.5, 0.234], ["Bi", "1b", 0.5, 0, 0], ["Bi", "1d", 0.5, 0, 0.5], ["Bi", "1g", 0, 0.5, 0.5]], "relaxed_in": "r²SCAN+rVV10", "before_relaxation": {"source": "a calculated one from the Alexandria database", "space_group": "Pmmm", "cell": {"a": 4.882, "b": 5.029, "c": 9.678}, "sites": [["La", "2q", 0, 0, 0.2533], ["In", "1e", 0, 0.5, 0], ["In", "2t", 0.5, 0.5, 0.2383], ["Bi", "1b", 0.5, 0, 0], ["Bi", "1d", 0.5, 0, 0.5], ["Bi", "1g", 0, 0.5, 0.5]]}}, "values": {"formation_energy_eV_per_atom": -0.638, "energy_above_hull_meV_per_atom": 24, "cohesive_energy_eV_per_atom": 3.64, "band_gap_eV": 0.0, "states_at_fermi_level_per_eV_per_atom": 0.45, "unenhanced_sommerfeld_coefficient_mJ_per_K2_per_mol_of_atoms": 1.05, "density_g_per_cm3": 8.98, "volume_Å3_per_atom": 28.88, "magnetic_order": "none", "formation_energy_with_spin_orbit_eV_per_atom": -0.637, "band_gap_with_spin_orbit_eV": 0.0, "states_at_fermi_level_with_spin_orbit_per_eV_per_atom": 0.47, "dimensions_of_bonding": 3, "is_polar": false, "nearest_neighbours_Å": {"In–In": 3.31, "In–Bi": 3.34, "La–Bi": 3.39}, "neighbours": {"La": "6 Bi (2 at 3.39, 2 at 3.42 and 2 at 3.44 Å) and 6 In (2 at 3.47 and 4 at 3.48 Å) [cuboctahedron]", "In1": "4 In at 3.31 Å, 4 La at 3.47 Å and 4 Bi at 3.48 Å [cuboctahedron]", "In2": "2 In at 3.31 Å, 6 Bi (2 at 3.34, 2 at 3.52 and 2 at 3.55 Å) and 4 La at 3.48 Å [cuboctahedron]", "Bi1": "8 In (4 at 3.34 and 4 at 3.48 Å) and 4 La at 3.44 Å [cuboctahedron]", "Bi2": "4 La at 3.39 Å, 4 Bi at 3.48 Å and 4 In at 3.55 Å [cuboctahedron]", "Bi3": "4 La at 3.42 Å, 4 Bi at 3.48 Å and 4 In at 3.52 Å [cuboctahedron]"}, "lowest_mixture_of_other_formulas": [{"formula": "LaBi", "space_group": "Fm-3m", "share_of_atoms": 0.5, "formation_energy_eV_per_atom": -1.305, "structure_is_from": "the Materials Project"}, {"formula": "InBi", "space_group": "F-43m", "share_of_atoms": 0.25, "formation_energy_eV_per_atom": -0.04, "structure_is_from": "the Materials Project"}, {"formula": "In", "share_of_atoms": 0.25}], "energy_above_that_mixture_meV_per_atom": 24}, "notes_on_the_results": {"notes": ["The values with spin–orbit coupling rest on a further run, with no atom moved. All the others leave it out. The coupling's change in the states at the Fermi level is only rough, above all near a band's edge, since its tetrahedra aren't corrected for the bands' curvature.", "The InBi in the mixture lies 13 meV per atom below a measured form, which is in space group P4/nmm (COD 9008957).", "The relaxed crystal is itself among the listed phases, one from Alexandria.", "No lower state came from starting with parallel or opposed spins."], "on_the_method": {"known_error": "On compounds with a large volume per atom in our tests, it missed measured formation enthalpies by 0.06 eV per atom and volumes by 1.7% on average. Its competing phases and elements may have used any of our builds. Put on one zero, their energies agreed within 0.13 meV per atom in nine of ten, but about one magnetic run in fifty ended in another state."}}, "run_times": {"relaxation_and_ground_state": ["The learned potential PET-MAD, first guess at the structure, which DFT may not use (8 atoms): 13 s on 4 vCPUs (AMD EPYC).", "r²SCAN+rVV10 single point, 7 runs (8 atoms): from 10 s (144 k-points, light settings) to 22 s (144 k-points, spin-polarised, light settings) on 4 vCPUs (AMD EPYC), summing to 1.7 min.", "r²SCAN+rVV10 single point, 5 runs: from 6 s (16 atoms, 75 k-points, spin-polarised, light settings) to 12 s (16 atoms, 72 k-points, spin-polarised, light settings) on 16 vCPUs (AMD EPYC), summing to 46 s.", "r²SCAN+rVV10 relaxation, 2 runs (8 atoms, 4 steps): 9 s (180 k-points) and 16 s (392 k-points) on 16 vCPUs (AMD EPYC).", "r²SCAN+rVV10 single point with band energies (8 atoms, 196 k-points, bands at 195 k-points): 11 s on 16 vCPUs (AMD EPYC).", "r²SCAN+rVV10 single point with density of states (8 atoms, 72 k-points, 576-point k-mesh for the density of states): 13 s on 16 vCPUs (AMD EPYC).", "r²SCAN+rVV10+SOC single point with density of states (8 atoms, 72 k-points, 576-point k-mesh for the density of states): 31 s on 16 vCPUs (AMD EPYC).", "Together these used 41 vCPU-minutes."]}}